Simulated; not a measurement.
{"defect": "one of the stack's own Si–Si bonds", "passivant": "O", "place": "1.9 Å into the Si from interface 1, Si(001) under SiO₂", "stack": "SiO₂ on Si(001) (model 2)", "series": ["the passivants of one bond (at Si5–Si120, one of the stack's own Si–Si bonds) in a stack of SiO₂ on Si(001) (model 2), by the passivant"], "model": "The clean cell has 257 atoms and is 12.2 × 12.2 Å in the plane. It repeats 18 Å of Si and 12 Å of amorphous SiO₂, with no vacuum. In the plane the Si has r²SCAN's lattice constant (a = 5.444 Å). The film is one small, fully bonded network of about 2.2 g/cm³, which stands in for the glass. The channel's atoms with one, two and three bonds to O number 5, 4 and 3 at interface 1, and 3, 4 and 5 at interface 2. The cell is one of 48 networks that were annealed by switching bonds under a model of springs, with six H atoms on chosen sorts of site. The learned potential PET-MAD relaxed the lowest, and r²SCAN chose among eight for a low energy, a clean gap, a small field in the channel and a usual density. The cell was aged until 47 anneals and pushes with PET-MAD proposed nothing that r²SCAN put 0.01 eV lower. r²SCAN then relaxed its atoms and its period. A real interface has many local structures, and this is only one.", "method": "Plane-wave PAW DFT in our DFT code, with waves that fade out about a cutoff of 510 eV and end at 561, the one k-point (¼, ¼, ¼) and 0.01 eV of Gaussian smearing. The meta-GGA r²SCAN and the screened hybrid HSE06 each relaxed all the atoms, at a fixed lattice. The learned potential PET-MAD, which knows no charge, relaxed 44 starts of the bare defect and 44 with the passivant, and proposed their forms. Rough neutral single points, and then the relaxed states' orbitals, suggested which charges could be stable with the Fermi level between about -1.6 and 2.7 eV on HSE06's scale below. No charge past ±4 was tried, nor past ±2 in a cell that differs from the clean one only by an O atom or an added H. r²SCAN relaxed the likeliest forms, and any that were built by rule, with the charge +2, +1 or 0 when bare and 0 with the passivant. In each charge that the bare defect or the passivated one held, it also relaxed any new form among the lowest two that another learned potential found from those forms and 32 or more distortions. For the bare and the passivated defect that search had two rounds, whose starts and forms are counted together, repeats included. The second had more and other distortions, and handed up to twice as many forms to r²SCAN. HSE06 relaxed the lowest of them, and further starts. Each charge's lowest state was then solved again with a free spin and a search for lower electronic states. A charge counts only if it stays at the defect, and its periodic images are removed by this study's own solution of Komsa and Pasquarello's model for layered dielectrics. The single points are only of the charges that HSE06 holds. So small a cell can't show a shallow level. A layer's band edges are calculated apart, in the same functional on a k-mesh, and lined up by the potential at its inner atoms. They are the bulk material's, and lack a thin layer's confinement, though a monolayer's are those of the lone sheet. A crystal's have r²SCAN's shift from spin–orbit coupling, which nothing else has, and a glass's lie in the tails of its bands. No energy has vibrations or temperature.", "known_errors": "Against 10 measured activation energies of H₂'s reaction with dangling bonds and of the H's loss, with zero-point terms, HSE06 was 0.35 eV off on average (16% of their size). That missed our marks, but beat predicting no change between like cases. The others' mean misses were: HISS 0.36 eV (17%), r²SCAN 0.39 eV (18%). At the Si and Ge of a channel, its barriers counted from H₂ in the gas were on average 0.33 eV too low (21%), and its energies to free an H atom 0.48 eV too high (18%). Some of the measured barriers count from H₂ dissolved in the oxide, which could move that first error by 0.1 eV (6%) either way. Those are all in Si, SiGe, SiC or SiO₂, and no other material's, passivant's or step's energy was checked. r²SCAN's anharmonic X–H stretches were on average 2.6% from 12 measured ones, some of them on free surfaces. That failed our check, as it did no better between like cases than predicting no change. Against 10 measured levels of dangling bonds at Si and SiC under SiO₂, HSE06 was 0.58 eV off on average (28% of the gap). That failed our check, as it did no better between like cases than predicting no change. On Si its +1/0 levels were on average 0.31 eV too low (28%), and its 0/−1 levels 0.13 eV too high (12%). On SiC those of a C adatom over a second-layer C, which may not be the measured centre, were 2.01 eV too high (62%). Against 46 measured levels of main-group defects in bulk crystals, placed in the middle of such stacks' channels, HSE06 gave a value for 43, and was 0.13 eV off on average (7% of the gap). That missed our marks, but beat predicting no change between like cases. Against 24 measured levels of transition metals placed likewise, HSE06 was 0.18 eV off on average (13% of the gap). That passed our check. Against 9 measured levels in insulators, which are less surely assigned, HSE06 gave a value for 7, and was 0.54 eV off on average (8% of the insulator's calculated gap), mostly too low. That missed our marks, but beat predicting no change between like cases. Against 36 measured valence offsets at insulators, HSE06 was 0.73 eV off on average (36% of their size), mostly too low. That missed our marks, but beat predicting no change between like cases. HSE06's isotropic hyperfine couplings were a median of 22% from 9 measured ones. That missed our marks, but beat predicting no change between like cases. This stack's HSE06 barrier for holes from Si into amorphous SiO₂, as a mean over its interfaces, is 0.73 eV (16%) under the median of 4 laboratories' measurements. This stack's HSE06 barrier for electrons from the valence edge of Si into amorphous SiO₂, as a mean over its interfaces, is 0.51 eV (12%) under the median of 2 laboratories' measurements. A 4×4 k-mesh moved r²SCAN's formation energies of seven defects by up to 0.03 eV (about 1%) in a stack on Si that is 12 Å wide, and a Si vacancy's by 0.18 eV (about 5%) in one of 11 Å. The search for forms had one round unless the method says two, and it can miss a lower one, above all in a glass. After one round, a harder search put some charge over 0.1 eV lower in r²SCAN in 18 of 70 random defects, by 0.55 eV on average (19% of those formation energies) and up to 1.3. After two, a third round did so in 8 of 50 others, by 0.47 eV on average (23% of those formation energies) and up to 1.0. A state with fewer than two unpaired electrons had our DFT code's light search for lower electronic states, and its standard one lowered none of 180 such states. In 139 defects, VASP's r²SCAN levels on the same structures differed by 0.02 eV on average (0.8% of the first layer's HSE06 gap). In 73 cases drawn at random, a wider search from another seed found a passivated form over 0.1 eV lower in r²SCAN for 21, by up to 3.44 eV (74% of its binding energy). In 69 cases, VASP's r²SCAN binding energy on the same structures differed by 0.03 eV on average (0.5%).", "notes": ["Bare: At a level outside the gap of Si, one of the two charges would in time give its carrier to those bands. It stays at the defect here, since this thin cell's gap is wider or its own atoms hold it.", "With the passivant: No other charge was run, as no form had an orbital at the defect that could take one in that range. This cell can't show a shallow level."], "conventions": "Edges, levels and orbitals count from each functional's own valence edge of Si, where that layer comes nearest to the bare defect. A built-in field makes that edge vary with depth, which moves any energy that changes the charge. A binding energy is what it takes to remove the passivant, and a reaction energy is negative where passivation gives energy off. An energy at an edge or at mid-gap has the Fermi level there in Si, and each defect in its lowest held charge. Atoms keep their numbers in the clean stack, added ones follow those, and z runs across the layers. Each near atom is at its periodic image nearest the defect, so a bond may cross the cell's edge. An IAO charge is an atom's charge in our DFT code's intrinsic atomic orbitals.", "band_edges_eV": {"HSE06": {"Si": {"valence": 0.0, "conduction": 1.13}, "amorphous SiO₂": {"valence": -3.76, "conduction": 3.71}}, "HISS": {"Si": {"valence": 0.0, "conduction": 1.41}, "amorphous SiO₂": {"valence": -4.24, "conduction": 4.3}}, "TASK": {"Si": {"valence": 0.0, "conduction": 1.0}, "amorphous SiO₂": {"valence": -3.48, "conduction": 5.02}}, "r²SCAN": {"Si": {"valence": 0.0, "conduction": 0.76}, "amorphous SiO₂": {"valence": -3.16, "conduction": 3.2}}, "G₀W₀ from HSE06, in the bulk crystal, on HSE06's scale, with no like correction to the defect's levels": {"known_error": "G₀W₀'s edges aren't shown to be better than the hybrids'. It has no vertex terms or vibrations, its gap of Si is 1.41 eV, or 26% over the 1.12 measured at room temperature, and a start from r²SCAN made seven crystals' gaps 6 to 15% narrower.", "Si": {"valence": -0.55, "conduction": 0.86}}}, "binding_energy_eV": {"against a free O atom": {"with both in charge 0": {"HSE06": 7.25, "HISS": 7.43, "r²SCAN": 7.54}, "at the valence edge": {"HSE06": 7.25, "HISS": 7.43, "r²SCAN": 7.54}, "at mid-gap": {"HSE06": 7.25, "HISS": 7.43, "r²SCAN": 7.54}, "at the conduction edge": {"HSE06": 7.25, "HISS": 7.43, "r²SCAN": 7.54}}}, "reaction_energy_at_mid-gap_eV": {"exchanging atoms with O₂ molecules": {"HSE06": -4.54, "HISS": -4.9, "r²SCAN": -4.71}, "from H₂O, giving off H₂": {"HSE06": -1.92, "HISS": -2.14, "r²SCAN": -2.22}}, "effect on the gap of Si": {"bare, it is neutral across the gap; with the passivant, it is neutral across the gap": ["HSE06", "HISS", "r²SCAN"]}, "lowest_held_charges_as_the_Fermi_level_rises_through_that_gap": {"bare": {"HSE06": ["0"], "HISS": ["0"], "TASK": ["0"], "r²SCAN": ["0"]}, "passivated": {"HSE06": ["0"], "HISS": ["0"], "r²SCAN": ["0"]}}, "charge_transition_levels_eV": {"bare": {"+2/+1, which are never the lowest together in HSE06": {"HSE06": -0.16, "HISS": -0.09, "TASK": -0.33, "r²SCAN": -0.25}, "+2/0": {"HSE06": -0.75, "HISS": -0.71, "TASK": -1.04, "r²SCAN": -0.91}, "+1/0, which are never the lowest together in HSE06": {"HSE06": -1.34, "HISS": -1.33, "TASK": -1.75, "r²SCAN": -1.56}}, "passivated": "No deep level was found."}, "agreement_of_the_functionals": {"spread_of_the_binding_energy_at_mid-gap": "0.29 eV, or 4% of HSE06's binding energy", "all_give_the_reaction_with_the_elements_one_sign": true, "all_give_one_effect_on_the_gap": true}, "bare_at_mid-gap_in_HSE06": [{"charge": "0", "net_spin_moment_mu_B": 0, "atoms": [{"atom": "Si5", "bonds_angstrom": {"O226": 1.615, "O238": 1.634, "Si111": 2.421, "Si120": 2.438}, "bond_angles_degrees": [102.6, 102.8, 105.8, 113.6, 114.5, 116.0], "iao_charge": 1.03, "iao_charge_in_the_clean_stack": 1.03}, {"atom": "Si120", "bonds_angstrom": {"O256": 1.694, "Si109": 2.358, "Si107": 2.374, "Si5": 2.438}, "bond_angles_degrees": [92.4, 106.6, 107.1, 109.7, 112.1, 128.1], "iao_charge": 0.48, "iao_charge_in_the_clean_stack": 0.48}], "distances_across_the_defect_angstrom": {"Si5–Si120": 2.44}, "largest_move_of_a_host_atom_angstrom": {"within 5 Å": 0.01, "beyond": 0.0}, "included_correction_for_periodic_images_eV": 0.0}], "passivated_in_HSE06": [{"charge": "0", "net_spin_moment_mu_B": 0, "atoms": [{"atom": "O258", "bonds_angstrom": {"Si5": 1.62, "Si120": 1.623}, "bond_angles_degrees": [147.3], "iao_charge": -0.91}, {"atom": "Si5", "bonds_angstrom": {"O226": 1.609, "O238": 1.614, "O258": 1.62, "Si111": 2.371}, "bond_angles_degrees": [100.8, 104.4, 106.1, 111.9, 114.3, 118.6], "iao_charge": 1.46, "iao_charge_in_the_clean_stack": 1.03}, {"atom": "Si120", "bonds_angstrom": {"O258": 1.623, "O256": 1.659, "Si109": 2.352, "Si107": 2.357}, "bond_angles_degrees": [102.4, 107.1, 108.7, 110.4, 112.6, 115.1], "iao_charge": 1.06, "iao_charge_in_the_clean_stack": 0.48}], "distances_across_the_defect_angstrom": {"Si5–Si120": 3.11}, "new_bonds_angstrom": {"Si5–O258": 1.62, "Si120–O258": 1.62}, "broken_bonds_angstrom": {"Si5–Si120": 3.11}, "largest_move_of_a_host_atom_angstrom": {"within 5 Å": 0.5, "beyond": 0.15}, "included_correction_for_periodic_images_eV": 0.0, "near_atoms_angstrom": {"O258": [-0.17, 0.05, 0.25], "Si5": [1.38, 0.08, 0.73], "Si120": [-1.21, -0.12, -0.98], "O238": [1.95, -1.4, 1.02], "O226": [1.23, 0.74, 2.19], "O256": [-2.69, -0.58, -0.37], "Si109": [-0.21, -1.82, -2.26], "Si107": [-1.37, 1.97, -2.05], "Si111": [2.98, 1.15, -0.66], "O215": [-1.45, 0.71, 2.85], "Si153": [-0.01, 1.43, 2.96], "Si128": [2.43, -2.78, 0.25], "Si119": [0.54, -3.58, -0.89], "O211": [-0.23, 2.9, 2.34], "Si102": [3.51, -0.48, -2.29], "Si133": [-3.02, 1.2, 2.71], "Si115": [-4.18, -1.05, -0.97], "Si98": [-1.96, -2.42, -3.64], "Si96": [-3.13, 1.38, -3.52], "Si127": [5.02, 1.01, 0.61], "O254": [4.76, 1.27, 2.22]}}], "higher_forms_with_the_passivant": {"charge 0": {"r²SCAN": [{"eV_higher": 0.25, "net_spin_moment_mu_B": 0, "new_bonds_angstrom": {"Si5–O258": 1.63, "Si111–O258": 1.66}, "broken_bonds_angstrom": {"Si5–Si111": 3.12}}, {"eV_higher": 0.63, "net_spin_moment_mu_B": 0, "new_bonds_angstrom": {"Si5–O258": 1.63, "Si128–O258": 1.63, "Si131–O238": 1.61}, "broken_bonds_angstrom": {"Si5–O238": 4.19, "Si128–Si131": 3.01}}, {"eV_higher": 1.22, "net_spin_moment_mu_B": 0, "new_bonds_angstrom": {"Si107–O258": 1.64, "Si120–O258": 1.63}, "broken_bonds_angstrom": {"Si107–Si120": 3.12}}]}}, "run_times": ["r²SCAN relaxation in our DFT code, 21 runs (257 to 258 atoms): 52 to 332 s each on 16 vCPUs (AMD EPYC, Intel Xeon).", "search of the defect's forms with the learned potential PET-MAD, 4 runs (257 to 258 atoms): 235 to 456 s each on 16 vCPUs (AMD EPYC, Intel Xeon).", "r²SCAN single point with a search for lower states in our DFT code, 5 runs (257 to 258 atoms): 104 to 238 s each on 16 vCPUs (AMD EPYC, Intel Xeon).", "r²SCAN rough single points on the proposed forms in our DFT code, 8 runs (257 to 258 atoms): 26 to 111 s each on 16 vCPUs (AMD EPYC, Intel Xeon, Intel Xeon 6975P-C).", "relaxations with a learned potential, and not DFT, 8 runs (257 to 258 atoms): 5 to 14 s each on one shared H100.", "HSE06 relaxation in our DFT code, 2 runs (257 atoms): 20 to 22 s each on one H200.", "HSE06 single point with a search for lower states in our DFT code, 2 runs (257 atoms): 31 to 37 s each on one H200.", "HSE06 relaxation in our DFT code, 3 runs (257 to 258 atoms): 328 to 652 s each on 16 vCPUs (AMD EPYC, AMD EPYC 9755).", "HSE06 single point with a search for lower states in our DFT code, 3 runs (257 to 258 atoms): 447 to 620 s each on 32 vCPUs (AMD EPYC).", "HISS single point with a search for lower states in our DFT code, 3 runs (257 atoms): 46 to 57 s each on one H200.", "HISS single point with a search for lower states in our DFT code (257 atoms): 55 s on one H100.", "TASK single point with a search for lower states in our DFT code, 4 runs (257 atoms): 110 to 154 s each on 16 vCPUs (AMD EPYC).", "HISS single point with a search for lower states in our DFT code (258 atoms): 1,221 s on 32 vCPUs (Intel Xeon)."]}